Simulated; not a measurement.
{"formula": "Rb4NaCd3F12", "space_group": "Im-3m", "property": "magnetic ground state among collinear orders", "method": {"name": "r²SCAN", "program": "dft", "known_error": "On oxides and halides that come out as metals without a U in our tests, it told rightly whether a magnet has a net moment or is an antiferromagnet in 25 of 44, and gave moments to 32 of 38 that have no magnetic order. Its competing phases and elements may have used any of our builds. Put on one zero, their energies agreed within 0.13 meV per atom in nine of ten, but about one magnetic run in fifty ended in another state."}, "notes": ["The moments are spins alone, and a site's is that within a sphere whose radius is about 0.4 of its atom's shortest bond.", "A label such as F1 counts that element's sites, in the structure's order.", "Without a U, r²SCAN can turn an insulating oxide or halide with moments into a metal.", "r²SCAN can give a metal moments that are too large, or that the real one lacks, and can choose the wrong order."], "caution": "Some of these results are doubtful; see the notes after them.", "values": {"magnetic_order": "ferromagnetic", "kind_of_order_is_decided_in_this_method": false, "net_moment_μB_per_formula_unit": 1.0, "magnetisation_T": 0.035, "site_moments_μB": {"Cd": 0.08, "F1": 0.06, "F2": 0.08}, "spin_polarisation_at_fermi_level_percent": -99, "whole_band_gap_of_the_insulating_spin_eV": 5.14, "list_of_orders": [{"order": "parallel spins", "energy_meV_per_magnetic_atom": 0}, {"order": "no moments", "energy_meV_per_magnetic_atom": 12.5}]}, "structure": {"cell": {"a": 8.769}, "sites": [["Rb", "8c", 0.25, 0.25, 0.25], ["Na", "2a", 0, 0, 0], ["Cd", "6b", 0, 0.5, 0.5], ["F", "12d", 0.25, 0, 0.5], ["F", "12e", 0.2576, 0, 0]], "relaxed_in": "r²SCAN", "starting_structure": "a calculated one from the Alexandria database"}, "ground_state": {"method": "r²SCAN", "program": "dft", "energy_above_hull_meV_per_atom": 0}, "notes_on_the_results": {"notes": ["A rougher run with slight opposed spins ended close enough in energy to parallel spins that those may not be the lowest, so the kind of order isn't decided.", "By their coarse meshes of k-points, the list's energies can be several meV off.", "The polarisation is averaged over about 0.1 eV, and is negative since it favours the minority spin.", "The pairs that F bridges at over 140° are Cd–F–Cd at 4.38 Å (180°).", "This is the lowest state found from five collinear starts. The list's distances and energies, per Cd, are from rougher runs with fewer k-points, on the structure relaxed from parallel spins. With the full k-points, and relaxed only where that promised a gain, the best other state lies 18.1 meV per Cd higher. One rougher run, whose opposed spins are slight within the atomic spheres, ended 9.0 meV per Cd above parallel spins, and isn't counted among the other states. So parallel spins may lead by less or not at all.", "The ground state's Fermi level lies about 0.1 eV below a gap of about 4.8 eV, with 1 hole between them for every 20 atoms. A functional without exact exchange, or a high symmetry, can spread out a carrier that the real crystal traps. It is a half-metal, with its gap in the majority spin."]}}